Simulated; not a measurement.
{"formula": "Ba2Sr3Al5Sn", "space_group": "P-6m2", "property": "optical response and colour of a metal", "method": {"name": "r²SCAN", "program": "dft", "known_error": "In our tests on 21 metals, its reflectance near 633 nm missed the measured one by 4 percentage points in the median, but by 19 to 28 in copper, TiN and AuAl₂, and in an earlier test by 38 in VN."}, "notes": ["The spectrum is that of independent particles, without local fields or spin–orbit coupling. The free electrons' damping isn't calculated, but taken as 0.1 eV. The transitions between bands are smeared by 0.1 eV, and their lifetimes, which would smooth peaks and dips, are left out.", "A reflectance is a flat surface's at normal incidence, and the colour is that of its mirror reflection in daylight. They and ε are means over polarisations. The film is free-standing and has that mean ε, and the sunlight is AM1.5G. The sphere is far smaller than the wavelength, and a value for a range is a mean over photon energy. The dip is the lowest clear local minimum from 390 to 750 nm, and its place is only rough.", "The lowest plasmon is taken as the first energy at which ε₁ rises through zero with an ε₂ under 2, or under 5 if that zero is sharp. The strongest peak of energy loss can lie far higher. Over 8 eV ε₁ often grazes zero, so the plasmon can be many eV wide, and another zero could have counted. Its energy hasn't been tested against measurement."], "structure": {"cell": {"a": 5.918, "c": 10.968}, "sites": [["Ba", "2g", 0, 0, 0.1972], ["Sr", "1c", "1/3", "2/3", 0], ["Sr", "2i", "2/3", "1/3", 0.3291], ["Al", "2h", "1/3", "2/3", 0.3163], ["Al", "3k", 0.1583, 0.8417, 0.5], ["Sn", "1e", "2/3", "1/3", 0]], "relaxed_in": "r²SCAN", "starting_structure": "a calculated one from the Open Quantum Materials Database"}, "values": {"unscreened_plasma_energy_of_free_electrons_eV": 2.14, "least_unscreened_plasma_energy_over_polarisations_eV": 1.6, "polarisation_of_plasmon_and_onset": "across c", "lowest_plasmon_eV": 10.54, "interband_onset_eV": null, "reflectance_percent": {"450 nm": 46, "550 nm": 53, "633 nm": 53, "650 nm": 52}, "permittivity_at_633_nm": {"ε1": 1.8, "ε2": 21}, "dip_in_reflectance": {"wavelength_nm": 460, "reflectance_percent": 45}, "interband_ε2": {"0.5 eV": 14, "0.75 eV": 24, "1 eV": 36, "1.25 eV": 31, "1.5 eV": 23, "2 eV": 20, "3 eV": 13, "5 eV": 4.4}, "colour_CIELAB": {"L*": 78, "a*": -3, "b*": 6, "C*": 7}, "sunlight_absorbed_by_an_opaque_piece_percent": 47, "daylight_through_a_10_nm_film_percent": 26, "width_of_hyperbolic_range_eV": 0.0, "absorption_of_a_small_sphere_in_water_um2_per_um3": {"400 to 700 nm": 17, "700 to 1350 nm": 5.3}, "mean_interband_ε2_from_800_to_2500_nm": 27}, "ground_state": {"method": "r²SCAN", "program": "dft", "energy_above_hull_meV_per_atom": 0, "magnetic_order": "none"}, "notes_on_the_results": {"notes": ["The free electrons' plasma energy is 2.14 eV (2.4 across c and 1.6 along c). The plasmon is given for light polarised across c, where the crystal conducts best. That polarisation's ε₁ first rises through zero at 0.39 eV, but with an ε₂ of 26 that is too damped to count as a plasmon. The lowest zero that is sharp, or has little loss, is the plasmon at 10.54 eV.", "Up to 8 eV, the mean ε₂ of the transitions between bands has a local peak of 37 at 1.0 eV. For light polarised across c, the ε₂ of the transitions between bands is already over 1 at 0.3 eV, the lowest energy that is looked at, so no onset is given. A clear window, in which it stays under 1 just above the plasmon, is looked for only where the plasmon lies under 5 eV.", "The absorption of a small sphere of it in water has no strong, clear peak between 0.5 and 5 eV, but rises to 118 μm² per μm³ by 5 eV. The sphere's plasmon needs ε₁ near −3.5 and a small ε₂.", "From 2.60 eV to 2.87 eV, ε₁ is negative for one polarisation and positive for another, and that is the widest of several such stretches. But to count as hyperbolic it has to be larger in size than ε₂ in both, and no such range is 0.05 eV wide. Within that stretch it comes nearest at 2.68 eV, where ε is −0.91 + 12i across c and 1.1 + 13i along c."]}, "run_times": {"this_property": ["r²SCAN single point with independent-particle optics (11 atoms, 256 k-points, 155 bands, k·p interpolation between the k-points): 1.8 min on 4 vCPUs (AMD EPYC)."]}}